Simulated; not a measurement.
{"formula": "Cd2ZnTe2Se", "space_group": "Cmc2_1", "property": "piezoelectric response", "method": {"name": "r²SCAN+rVV10, from the Berry phases and stresses of strained cells, the Born charges and the vibrations at Γ, at 0 K, with the response to a field in r²SCAN", "program": "dft", "known_error": "In our tests of r²SCAN on three crystals like wurtzite, d₃₃ was 2 to 20% from the measured one, and a soft crystal's coefficients, or those whose electrons' and atoms' parts largely cancel, can be much further off."}, "notes": ["The coefficients are the independent ones of one domain, in Voigt's notation, with x along a and y in the plane of a and b. e is for a held strain, and d for a free crystal.", "The values leave out spin–orbit coupling.", "The remaining notes are on the crystal's structure and ground state.", "The gap in r²SCAN+rVV10 is typically 20 to 30% too narrow, by our tests.", "With spin–orbit coupling a gap in r²SCAN+rVV10 is usually too narrow, so it needn't be nearer the real one than the gap without."], "caution": "Some of these results are doubtful; see the notes after them.", "values": {"largest_longitudinal_e_C_per_m2": 0.17, "largest_longitudinal_d_pC_per_N": 3.3, "largest_shear_d_pC_per_N": 5.6, "size_of_hydrostatic_d_pC_per_N": 0.3, "largest_longitudinal_g_mV_m_per_N": 35.5, "largest_thickness_coupling_k2_percent": 0.4, "largest_shear_thickness_coupling_k2_percent": 0.7, "largest_clamped_film_e31f_C_per_m2": 0.17, "largest_harvesting_figure_GPa": 0.3, "e_C_per_m2": {"e15": 0.08, "e24": 0.08, "e31": 0.09, "e32": 0.1, "e33": -0.17}, "d_pC_per_N": {"d15": 5.5, "d24": 5.6, "d31": 1.7, "d32": 1.9, "d33": -3.3}, "elastic_constants_GPa": {"C11": 74.3, "C12": 41.4, "C13": 32.8, "C22": 73.1, "C23": 32.0, "C33": 85.6, "C44": 14.0, "C55": 14.0, "C66": 15.9}}, "structure": {"cell": {"a": 13.283, "b": 7.594, "c": 7.158}, "sites": [["Cd", "8b", 0.1564, 0.1779, 0], ["Zn", "4a", 0, 0.3558, 0.4768], ["Te", "8b", 0.1562, 0.1794, 0.6063], ["Se", "4a", 0, 0.3562, 0.1321]], "relaxed_in": "r²SCAN+rVV10", "starting_structure": "a calculated one from the Alexandria database"}, "ground_state": {"method": "r²SCAN+rVV10", "program": "dft", "energy_above_hull_meV_per_atom": 30, "magnetic_order": "none"}, "notes_on_the_results": {"notes": ["The longitudinal e is largest in size along c, at −0.17 C/m². Of that, +0.71 comes from the electrons with the atoms held, and −0.88 from the atoms' shifts, to which the vibration at 143 cm⁻¹ (53% Te and 44% Cd, by kinetic energy) gives −0.53.", "A plate's most nearly longitudinal thickness vibration has a coupling k² of up to 0.4%, with the plate's normal along c. Along it, the static permittivity with the cell held is 10.5, and the stiffness against stretching is 86 GPa. A shear thickness vibration's k² is up to 0.7%, with the normal along (x, y, z) = (0.00, 0.53, 0.85). Its motion is along (x, y, z) = (0.00, 0.91, −0.42), with an e of 0.12 C/m² in size and a stiffness at zero field of 20.9 GPa. The static permittivity along that normal is 10.3.", "In a film that its substrate holds in the plane, the transverse coefficient e₃₁,f, which is the charge on its faces for a stretch in the plane, is up to 0.17 C/m² in size, with the film's normal along c. With that normal, e₃₁,f is +0.17 C/m² for a stretch along (x, y, z) = (0.00, 1.00, 0.00), against +0.16 for one across that. Of the +0.17, −0.60 comes from the electrons with the atoms held, and +0.77 from the atoms' shifts, to which the vibration at 143 cm⁻¹ (53% Te and 44% Cd, by kinetic energy) gives +0.64. The harvesting figure e₃₁,f²/ε is up to 0.3 GPa, with the normal along c, where the film's relative permittivity is 10.5.", "In size, the largest longitudinal d is 3.3 pC/N, along c. The largest voltage coefficient g of a plate with electrodes on its faces, which is d over the free crystal's permittivity, both along its normal, is 35.5 mV m/N, along c. The largest shear coefficient of any cut is 5.6 pC/N in size, with the field along b, and the shear in a plane that contains the field. The hydrostatic coefficient, which is the polarisation that an equal pressure on all sides gives, is 0.3 pC/N in size. For a field along the polar axis, in whichever sense gives the larger result, the least of the three principal strain coefficients is −1.9 pC/N.", "The electrons' and the atoms' parts largely cancel, so e and the figures that follow from it are rough."]}, "run_times": {"this_property": ["r²SCAN+rVV10 finite-difference Γ-point phonons with their ground state (12 atoms, 72 k-points): 3.7 min on 16 vCPUs (AMD EPYC).", "r²SCAN DFPT permittivity and Born charges with their ground state (12 atoms, 72 k-points, 6×6×6 k-mesh for the density and further k-points of its own for the field's response): 8.9 min on 4 vCPUs (Intel Xeon 6975P-C).", "r²SCAN+rVV10 single point with Berry-phase polarisation (12 atoms, 5×5×5 k-mesh): 2.4 min on 4 vCPUs (AMD EPYC).", "r²SCAN+rVV10 single point with Berry-phase polarisation, 6 runs (12 atoms, 5×5×5 k-mesh): 61 to 79 s each on 16 vCPUs (AMD EPYC), summing to 6.8 min.", "Together these used 3.6 vCPU-hours."]}}